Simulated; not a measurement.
{"formula": "LaIr2Ge2", "space_group": "I4/mmm", "property": "optical response and colour of a metal", "method": {"name": "r²SCAN", "program": "dft", "known_error": "In our tests on 21 metals, its reflectance near 633 nm missed the measured one by 4 percentage points in the median, but by 19 to 28 in copper, TiN and AuAl₂, and in an earlier test by 38 in VN."}, "notes": ["The spectrum is that of independent particles, without local fields or spin–orbit coupling. The free electrons' damping isn't calculated, but taken as 0.1 eV. The transitions between bands are smeared by 0.1 eV, and their lifetimes, which would smooth peaks and dips, are left out.", "A reflectance is a flat surface's at normal incidence, and the colour is that of its mirror reflection in daylight. They and ε are means over polarisations. The film is free-standing and has that mean ε, and the sunlight is AM1.5G. The sphere is far smaller than the wavelength, and a value for a range is a mean over photon energy. The dip is the lowest clear local minimum from 390 to 750 nm, and its place is only rough.", "r²SCAN misplaces the f levels of La, so the transitions from or to them are unreliable.", "The lowest plasmon is taken as the first energy at which ε₁ rises through zero with an ε₂ under 2, or under 5 if that zero is sharp. The strongest peak of energy loss can lie far higher. Over 8 eV ε₁ often grazes zero, so the plasmon can be many eV wide, and another zero could have counted. Its energy hasn't been tested against measurement."], "caution": "The crystal's structure or ground state is in some doubt; see the notes after the results.", "values": {"unscreened_plasma_energy_of_free_electrons_eV": 4.09, "least_unscreened_plasma_energy_over_polarisations_eV": 3.11, "polarisation_of_plasmon_and_onset": "along c", "lowest_plasmon_eV": 14.92, "interband_onset_eV": null, "reflectance_percent": {"450 nm": 45, "550 nm": 43, "633 nm": 45, "650 nm": 45}, "permittivity_at_633_nm": {"ε1": 7.5, "ε2": 16}, "dip_in_reflectance": {"wavelength_nm": 490, "reflectance_percent": 41}, "interband_ε2": {"0.5 eV": 19, "0.75 eV": 21, "1 eV": 20, "1.25 eV": 18, "1.5 eV": 13, "2 eV": 16, "3 eV": 15, "5 eV": 9.6}, "colour_CIELAB": {"L*": 72, "a*": 3, "b*": -1, "C*": 3}, "sunlight_absorbed_by_an_opaque_piece_percent": 50, "daylight_through_a_10_nm_film_percent": 29, "width_of_hyperbolic_range_eV": 0.08, "absorption_of_a_small_sphere_in_water_um2_per_um3": {"400 to 700 nm": 13, "700 to 1350 nm": 6.7}, "mean_interband_ε2_from_800_to_2500_nm": 19}, "structure": {"cell": {"a": 4.197, "c": 10.633}, "sites": [["La", "2a", 0, 0, 0], ["Ir", "4d", 0, 0.5, 0.25], ["Ge", "4e", 0, 0, 0.3729]], "relaxed_in": "r²SCAN", "starting_structure": "a calculated one from the Alexandria database"}, "ground_state": {"method": "r²SCAN", "program": "dft", "energy_above_hull_meV_per_atom": 10, "magnetic_order": "none"}, "notes_on_the_results": {"notes": ["The free electrons' plasma energy is 4.09 eV (3.1 across c and 5.6 along c). The plasmon is given for light polarised along c, where the crystal conducts best. That polarisation's ε₁ first rises through zero at 1.73 eV, but with an ε₂ of 7.4 that is too damped to count as a plasmon. The lowest zero that is sharp, or has little loss, is the plasmon at 14.92 eV.", "Up to 8 eV, the mean ε₂ of the transitions between bands has local peaks of 22 at 0.7 eV, 16 at 2.8 eV and 12 at 4.5 eV. For light polarised along c, the ε₂ of the transitions between bands is already over 1 at 0.3 eV, the lowest energy that is looked at, so no onset is given. A clear window, in which it stays under 1 just above the plasmon, is looked for only where the plasmon lies under 5 eV.", "At 633 nm, depending on the polarisation, it reflects 48% across c and 40% along c, a contrast of 8 points.", "Between 0.5 and 5 eV, a small sphere of it in water absorbs with its most prominent peak at 3.79 eV, where its cross-section for each volume is 31 μm² per μm³ and ε is 0.43 + 9.3i for the polarisation that absorbs most. By 5 eV that cross-section has risen further, to 44. The sphere's plasmon needs ε₁ near −3.5 and a small ε₂.", "From 0.80 eV to 0.88 eV the crystal is hyperbolic: ε₁ is negative for one polarisation and positive for another, and in both larger in size than ε₂. The loss matters least at 0.84 eV, where ε is 18 + 17i across c and −43 + 32i along c. Its lower end is set by the positive ε₁, and just beyond it ε is 16 + 16i across c. Its upper end is set by the positive ε₁, and just beyond it ε is 19 + 19i across c.", "The remaining notes are on the crystal's structure and ground state.", "The crystal lies 10 meV per atom above another structure of this formula, one from the Materials Project in space group P4/nmm."]}, "run_times": {"this_property": ["r²SCAN single point with independent-particle optics (5 atoms, 800 k-points, 400-point k-mesh for the optics, 87 bands, k·p interpolation between the k-points): 73 s on 4 vCPUs (AMD EPYC)."]}}